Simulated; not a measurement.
{"formula": "SiO2", "space_group": "Cmcm", "property": "refractive index and optical absorption", "method": {"name": "r²SCAN by independent particles, moved to HSE06's gap, without excitons, local fields, phonons or spin–orbit coupling", "program": "dft", "known_error": "In our tests on 54 crystals with direct gaps over 1.2 eV, it missed the refractive index measured below the gap by 3% on average, while Abbe numbers were about a quarter too high, and absorption near the edge was often only half the measured."}, "notes": ["The onsets share the error of HSE06's gap. In our tests on 19 crystals other than halides to which it gave over 6 eV, HSE06 missed the measured gap, mostly an edge of absorption, by 0.65 eV on average, and was usually too narrow.", "The remaining notes are on the crystal's structure and ground state.", "The gap in r²SCAN is typically 20 to 30% too narrow, by our tests."], "caution": "The crystal's structure or ground state is in some doubt; see the notes after the results.", "values": {"refractive_index_at_long_wavelengths": 1.38, "electronic_permittivity": 1.9, "refractive_index_at_589_nm": 1.39, "birefringence_at_long_wavelengths": 0.002, "birefringence_at_589_nm": 0.002, "abbe_number": 86, "onset_of_direct_absorption_at_1_per_μm_eV": 9.01, "onset_above_band_gap_eV": 1.69, "onset_of_direct_absorption_at_10_per_μm_eV": 9.46, "direct_absorption_at_589_nm_per_μm": 0, "efficiency_of_an_ideal_solar_cell_0.5_μm_thick_by_direct_absorption_percent": 0.0}, "measured": ["Measured on SiO2 (amorphous): electronic permittivity 2.15 (high-frequency dielectric constant).", "Measured on SiO2 (amorphous): electronic permittivity 2.25.", "Measured on SiO2 (quartz): refractive index 1.544 (at 589 nm, uniaxial crystal).", "Measured on SiO2 (quartz, P3121): refractive index 1.54 (natural).", "Measured on SiO2 (quartz): refractive index 1.544 (at 589 nm, single tabulated index).", "Measured on SiO2 (quartz, P3121): size of the birefringence 0.009 (approximate value).", "Measured on SiO2 (quartz, P3121): size of the birefringence 0.009 (amethyst quartz).", "Measured on SiO2 (phase not stated): size of the birefringence 0.009."], "structure": {"cell": {"a": 7.507, "b": 18.889, "c": 14.011}, "sites": [["Si", "4c", 0, 0.1402, 0.25], ["Si", "8f", 0, 0.0796, 0.0401], ["Si", "8g", 0.2062, 0.7632, 0.25], ["Si", "16h", 0.2057, 0.3238, 0.05], ["O", "4a", 0, 0, 0], ["O", "4c", 0, 0.7385, 0.25], ["O", "8d", 0.25, 0.25, 0], ["O", "8f", 0, 0.0896, 0.1558], ["O", "8f", 0, 0.3445, 0.0365], ["O", "8g", 0.1737, 0.1917, 0.25], ["O", "16h", 0.1778, 0.1153, 0.5018], ["O", "16h", 0.2475, 0.1858, 0.6609]], "relaxed_in": "r²SCAN", "starting_structure": "a calculated one from the Materials Project"}, "ground_state": {"method": "r²SCAN", "program": "dft", "energy_above_hull_meV_per_atom": 36, "magnetic_order": "none"}, "notes_on_the_results": {"notes": ["Every transition is moved up by 1.04 eV, which makes the least direct gap 7.32 eV, as in HSE06. That is also its band gap.", "The transition across r²SCAN's least direct gap, at Γ, is forbidden or nearly so: its Kane energy 2|p|²/m is under 0.01 eV. The first transition at that point whose mean Kane energy is 1 eV or more lies 1.95 eV higher.", "Direct absorption that is under 1 per μm, but can still matter in a thick piece, begins at the least direct gap of 7.32 eV.", "Some polarisation reaches 1 per μm at 8.97 eV, and at 9.15 eV all of them do, a spread of 0.17 eV. By axis, it is first reached at 9.15 eV along a, 9.07 eV along b and 8.97 eV along c.", "Up to 14 eV, the mean ε₂, smoothed by 0.1 eV, has a peak of 2.0 at 11.9 eV.", "The remaining notes are on the crystal's structure and ground state.", "The crystal lies 36 meV per atom above another structure of this formula, a measured one (COD 9005017) in space group P3_221."]}, "run_times": {"this_property": ["HSE06 single point with band energies (54 atoms, 6 k-points, bands at 4 k-points): 54 s on 32 vCPUs (Intel Xeon).", "r²SCAN single point with independent-particle optics (54 atoms, 16 k-points, 8-point k-mesh for the optics, 353 bands, k·p interpolation between the k-points): 2.8 min on 16 vCPUs (Intel Xeon).", "r²SCAN single point with independent-particle optics (54 atoms, 16 k-points, 1 k-point for the optics, 128 empty bands): 24 s on 16 vCPUs (AMD EPYC).", "Together these used 81 vCPU-minutes."]}}